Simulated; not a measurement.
{"series": "Permittivity and gap: rutile TiO₂ with 2 La for Ti and 1 M for Ti in 8 formula units, in the lowest arrangement found, stress-free", "what_changes": "M", "about": "These values are gathered from the members' own records, and the series may have further members that aren't given here. A pair of members is compared in the methods that have both. The methods disagree on it if two put it in opposite orders, each by more than any stated margin, and it's otherwise too close to tell if one is within that margin. Signs are counted likewise. A percentage is null where the mean size is within the margin. Agreement between methods doesn't show that they're right.", "quantities": [{"quantity": "1000 over the mean static permittivity", "methods_and_checks": ["DFT in VASP at 0 K, in small ordered cells, from structures that the learned potential PET-MAD proposed. Each functional has its own relaxations. A ferroelectric cell's permittivity is that of one frozen domain. So a dopant or strain that makes it more polar can lower it here, and yet raise it at room temperature, by bringing the Curie point nearer. No such permittivity has a check against measurements. Of the checks against measurements that bear on such cells, r²SCAN+rVV10 passed 1 and missed 3, as the members' records say. It missed the check of changes with doping and alloying. A doped cell is one arrangement in one shape of cell, either of which can decide the sign of a change. Undoped rutile TiO₂ is much too soft here. Its permittivity in r²SCAN+rVV10 is about 270 along a and 440 along c, against a measured 90 and 167 at room temperature, and 115 and 251 at 4 K (Samara and Peercy). So it probably turns polar too readily with strain or dopants. In PBEsol even the stress-free crystal distorts, by its vibration at (½, ½, ¼), which the real one doesn't."], "members": [{"member": "Mo", "note": "As the cell repeats, its added Mo and La atoms form endless rows of sites under 4.7 Å apart. By formal charges, its ions' shifts give a polarisation in µC/cm² of 17.6 in r²SCAN+rVV10, 31.7 in PBEsol and 31.3 in the LDA. The rutile cell ends in another form in r²SCAN+rVV10 than in PBEsol and the LDA, so their values are for different structures, in which some distances differ by about 1.0 Å or more, even at one volume. Its own record lists a doubt.", "r²SCAN+rVV10": 28.9, "PBEsol": 28.1, "LDA": 33.0}, {"member": "W", "note": "As the cell repeats, its added La and W atoms form endless rows of sites under 4.7 Å apart. By formal charges, its ions' shifts give a polarisation in µC/cm² of 31.3 in r²SCAN+rVV10, 30.7 in PBEsol and 27.9 in the LDA. The rutile cell is at the edge of what counts as that phase, since in the LDA its bonds or its shape have changed by more than the search itself allowed. The rutile cell ends in another form in the LDA than in r²SCAN+rVV10 and PBEsol, so their values are for different structures, in which some distances differ by about 1.2 Å or more, even at one volume. Its own record lists a doubt.", "r²SCAN+rVV10": 37.1, "PBEsol": 36.7, "LDA": 31.9}], "agreement": {"margin": 0.5, "all methods": {"on_each_member's_sign": {"agree": 2, "disagree": 0}, "on_each_pair's_order": {"agree": 0, "disagree": 1}}, "PBEsol against r²SCAN+rVV10": {"on_each_member's_sign": {"agree": 2, "disagree": 0}, "on_each_pair's_order": {"agree": 1, "disagree": 0}, "mean_difference": -0.6, "mean_absolute_difference_as_percent_of_the_mean_size": 1.8, "mean_absolute_difference_in_changes_between_members_as_percent_of_their_mean_size": 4.9}, "LDA against r²SCAN+rVV10": {"on_each_member's_sign": {"agree": 2, "disagree": 0}, "on_each_pair's_order": {"agree": 0, "disagree": 1}, "mean_difference": -0.55, "mean_absolute_difference_as_percent_of_the_mean_size": 14.1, "mean_absolute_difference_in_changes_between_members_as_percent_of_their_mean_size": 113.4}}}, {"quantity": "the permittivity between fields of ±1 MV/cm along the most polarisable axis", "methods_and_checks": ["DFT in VASP at 0 K, in small ordered cells, from structures that the learned potential PET-MAD proposed. Each functional has its own relaxations. Of the checks against measurements that bear on such cells, r²SCAN+rVV10 passed none and missed 1, as the members' records say. A doped cell is one arrangement in one shape of cell, either of which can decide the sign of a change."], "members": [{"member": "Mo", "note": "As the cell repeats, its added Mo and La atoms form endless rows of sites under 4.7 Å apart. The rutile cell ends in another form in r²SCAN+rVV10 than in PBEsol and the LDA, so their values are for different structures, in which some distances differ by about 1.0 Å or more, even at one volume. Its own record lists a doubt.", "r²SCAN+rVV10": 36.1, "PBEsol": 43.0, "LDA": 34.7}, {"member": "W", "note": "As the cell repeats, its added La and W atoms form endless rows of sites under 4.7 Å apart. The rutile cell is at the edge of what counts as that phase, since in the LDA its bonds or its shape have changed by more than the search itself allowed. The rutile cell ends in another form in the LDA than in r²SCAN+rVV10 and PBEsol, so their values are for different structures, in which some distances differ by about 1.2 Å or more, even at one volume. Its own record lists a doubt.", "r²SCAN+rVV10": 30.4, "PBEsol": 30.5, "LDA": 40.7}], "agreement": {"margin": 1.0, "all methods": {"on_each_member's_sign": {"agree": 2, "disagree": 0}, "on_each_pair's_order": {"agree": 0, "disagree": 1}}, "PBEsol against r²SCAN+rVV10": {"on_each_member's_sign": {"agree": 2, "disagree": 0}, "on_each_pair's_order": {"agree": 1, "disagree": 0}, "mean_difference": 3.5, "mean_absolute_difference_as_percent_of_the_mean_size": 10.5, "mean_absolute_difference_in_changes_between_members_as_percent_of_their_mean_size": 119.3}, "LDA against r²SCAN+rVV10": {"on_each_member's_sign": {"agree": 2, "disagree": 0}, "on_each_pair's_order": {"agree": 0, "disagree": 1}, "mean_difference": 4.45, "mean_absolute_difference_as_percent_of_the_mean_size": 17.6, "mean_absolute_difference_in_changes_between_members_as_percent_of_their_mean_size": 205.3}}}, {"quantity": "the gap, in eV", "methods_and_checks": ["DFT in VASP at 0 K, in small ordered cells, from structures that the learned potential PET-MAD proposed. Each functional has its own relaxations, but for the hybrids and any G₀W₀, which are on the r²SCAN+rVV10 structures. Of the checks against measurements that bear on such cells, HSE06 passed 1 and missed none, as the members' records say. A doped cell is one arrangement in one shape of cell, either of which can decide the sign of a change."], "members": [{"member": "Mo", "note": "As the cell repeats, its added Mo and La atoms form endless rows of sites under 4.7 Å apart. The rutile cell ends in another form in r²SCAN+rVV10 than in PBEsol and the LDA, so their values are for different structures, in which some distances differ by about 1.0 Å or more, even at one volume. Its own record lists a doubt.", "r²SCAN+rVV10": 2.81, "PBEsol": 2.43, "LDA": 2.39, "HSE06": 4.02, "dielectric-dependent hybrid": 4.15}, {"member": "W", "note": "As the cell repeats, its added La and W atoms form endless rows of sites under 4.7 Å apart. The rutile cell is at the edge of what counts as that phase, since in the LDA its bonds or its shape have changed by more than the search itself allowed. The rutile cell ends in another form in the LDA than in r²SCAN+rVV10 and PBEsol, so their values are for different structures, in which some distances differ by about 1.2 Å or more, even at one volume. Its own record lists a doubt.", "r²SCAN+rVV10": 3.18, "PBEsol": 2.83, "LDA": 2.55, "HSE06": 4.29, "dielectric-dependent hybrid": 4.55}], "agreement": {"margin": 0.02, "all methods": {"on_each_member's_sign": {"agree": 2, "disagree": 0}, "on_each_pair's_order": {"agree": 1, "disagree": 0}}, "PBEsol against r²SCAN+rVV10": {"on_each_member's_sign": {"agree": 2, "disagree": 0}, "on_each_pair's_order": {"agree": 1, "disagree": 0}, "mean_difference": -0.365, "mean_absolute_difference_as_percent_of_the_mean_size": 12.2, "mean_absolute_difference_in_changes_between_members_as_percent_of_their_mean_size": 8.1}, "LDA against r²SCAN+rVV10": {"on_each_member's_sign": {"agree": 2, "disagree": 0}, "on_each_pair's_order": {"agree": 1, "disagree": 0}, "mean_difference": -0.525, "mean_absolute_difference_as_percent_of_the_mean_size": 17.5, "mean_absolute_difference_in_changes_between_members_as_percent_of_their_mean_size": 56.8}, "HSE06 against r²SCAN+rVV10": {"on_each_member's_sign": {"agree": 2, "disagree": 0}, "on_each_pair's_order": {"agree": 1, "disagree": 0}, "mean_difference": 1.16, "mean_absolute_difference_as_percent_of_the_mean_size": 38.7, "mean_absolute_difference_in_changes_between_members_as_percent_of_their_mean_size": 27.0}, "dielectric-dependent hybrid against r²SCAN+rVV10": {"on_each_member's_sign": {"agree": 2, "disagree": 0}, "on_each_pair's_order": {"agree": 1, "disagree": 0}, "mean_difference": 1.35, "mean_absolute_difference_as_percent_of_the_mean_size": 45.2, "mean_absolute_difference_in_changes_between_members_as_percent_of_their_mean_size": 8.1}}}]}